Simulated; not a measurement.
{"formula": "Ga4TiO8", "space_group": "C2/m", "property": "Seebeck coefficient against doping and temperature", "of": {"carriers": "holes"}, "method": {"name": "Boltzmann equation at a constant relaxation time, on r²SCAN's bands with spin–orbit coupling", "program": "The DFT code and BoltzTraP2 26.3.1"}, "notes": ["BoltzTraP2 interpolated the bands from 200 k-points that symmetry leaves distinct, and misses further points near the edges by about 1 meV.", "Each mass is that of one parabolic band with as many holes and the same conductivity or Seebeck coefficient.", "The values without an axis are for grains of all orientations side by side. In so low a symmetry the axes are the conductivity's principal ones, which are found anew at each doping and temperature.", "While one sign of carrier conducts, the coefficient depends on how the relaxation time changes with energy, and not on its length. The second set of values has scattering in proportion to the density of states, which in doped crystals missed measurements by more, nearly always falling short, and sometimes had the wrong sign.", "Doping only moves the Fermi level in the static crystal's bands, which is crude at 10²¹ per cm³. Phonon drag and polarons are left out, and whether the crystal can be so doped or so heated isn't calculated.", "The remaining notes are on the crystal's structure and ground state.", "The gap in r²SCAN is typically 20 to 30% too narrow, by our tests."], "caution": "Some of these results are doubtful; see the notes after them.", "structure": {"cell": {"a": 12.234, "b": 3.023, "c": 9.495, "beta": 124.29}, "sites": [["Ga", "4i", 0.2402, 0, 0.6362], ["Ga", "4i", 0.4642, 0, 0.2877], ["Ti", "2a", 0, 0, 0], ["O", "4i", 0.1076, 0, 0.6891], ["O", "4i", 0.1657, 0, 0.2202], ["O", "4i", 0.3547, 0, 0.5406], ["O", "4i", 0.4428, 0, 0.0794]], "relaxed_in": "r²SCAN", "starting_structure": "a calculated one from the Materials Project"}, "values": {"net_doping_per_cm3": [1e+18, 1e+19, 1e+20, 1e+21], "seebeck_coefficient_microvolt_per_K": {"300 K": [710, 512, 316, 135], "600 K": [804, 606, 409, 220], "900 K": [856, 658, 460, 266]}, "seebeck_coefficient_with_scattering_by_density_of_states_microvolt_per_K": {"300 K": [659, 461, 267, 103], "600 K": [764, 566, 369, 185], "900 K": [818, 620, 422, 230]}, "seebeck_coefficient_by_axis_microvolt_per_K": {"best conducting": {"300 K": [695, 497, 300, 164], "600 K": [822, 624, 426, 230], "900 K": [861, 663, 464, 267]}, "second": {"300 K": [742, 544, 347, 112], "600 K": [788, 590, 393, 208], "900 K": [852, 654, 456, 265]}, "third": {"300 K": [668, 470, 274, 102], "600 K": [787, 588, 392, 213], "900 K": [851, 653, 455, 265]}}, "conductivity_over_relaxation_time_1e18_per_ohm_m_s": {"300 K": [0.0055, 0.055, 0.54, 4.6], "600 K": [0.0044, 0.044, 0.44, 4.2], "900 K": [0.0041, 0.041, 0.41, 4.0]}, "conductivity_over_relaxation_time_by_axis_1e18_per_ohm_m_s": {"best conducting": {"300 K": [0.0081, 0.081, 0.79, 6.4], "600 K": [0.0064, 0.064, 0.64, 6.5], "900 K": [0.0063, 0.063, 0.63, 6.2]}, "second": {"300 K": [0.0064, 0.064, 0.64, 6.3], "600 K": [0.0057, 0.057, 0.56, 5.1], "900 K": [0.005, 0.05, 0.5, 4.8]}, "third": {"300 K": [0.0019, 0.019, 0.18, 1.2], "600 K": [0.0012, 0.012, 0.12, 1.1], "900 K": [0.0011, 0.011, 0.11, 1.0]}}, "fermi_level_below_the_valence_band_top_eV": {"300 K": [-0.16, -0.1, -0.03, 0.04], "600 K": [-0.37, -0.25, -0.13, 0.01], "900 K": [-0.59, -0.42, -0.24, -0.05]}, "conductivity_mass_in_electron_masses": {"300 K": [5.1, 5.1, 5.2, 6.1], "600 K": [6.3, 6.3, 6.4, 6.7], "900 K": [6.8, 6.8, 6.9, 7.0]}, "seebeck_mass_in_electron_masses": {"300 K": [5.4, 5.4, 5.4, 5.3], "600 K": [5.6, 5.6, 5.6, 5.7], "900 K": [5.5, 5.5, 5.5, 5.6]}, "highest_power_factor_over_relaxation_time_1e10_W_per_m_K2_s": {"300 K": 8.7, "600 K": 20, "900 K": 29}, "doping_at_that_power_factor_per_cm3": {"300 K": 7e+20, "600 K": 1e+21, "900 K": 1e+21}, "seebeck_coefficient_at_that_power_factor_microvolt_per_K": {"300 K": 165, "600 K": 220, "900 K": 266}, "gap_of_these_bands_eV": 2.99}, "ground_state": {"method": "r²SCAN", "program": "dft", "energy_above_hull_meV_per_atom": 5, "magnetic_order": "none"}, "notes_on_the_results": {"notes": ["The holes are so heavy that they may hop rather than move in bands, which the calculation assumes.", "The bands have a gap of 2.99 eV, against a gap of 2.99 eV without spin–orbit coupling.", "Within 0.3 eV of their top, the valence bands have maxima at Γ (one valley), at a point near k = (0.92, 0.12, 0.07) (2 valleys, 0.15 eV lower) and at a point near k = (0, 0.14, 0) (2 valleys, 0.17 eV lower). Here k is in the reciprocal axes of the conventional cell. Valleys with a barrier of under 15 meV between them count as one.", "The highest power factor is sought among the dopings of 10¹⁷ to 10²¹ per cm³ that give the coefficient the carriers' own sign, and leave the Fermi level within 0.5 eV of the gap. At 600 and 900 K it is still rising at one of those limits."], "on_the_method": {"known_error": "In our only tests with gaps over 1 eV in r²SCAN, on three oxides and TiCoSb, whose gaps reach 2.2 eV, it fell short of all 14 measured coefficients, typically by a third."}}, "run_times": {"this_property": ["r²SCAN+SOC single point with band energies, 2 runs (13 atoms, 81 k-points): 18 s (bands at 69 k-points) and 23 s (bands at 159 k-points) on 16 vCPUs (AMD EPYC).", "BoltzTraP2, band interpolation and Boltzmann transport (13 atoms, 11 bands, 200 irreducible k-points): 6 s on 4 vCPUs (Intel Xeon).", "BoltzTraP2, band interpolation and search for valleys (13 atoms, 11 bands, 200 irreducible k-points): 5 s on 4 vCPUs (Intel Xeon).", "Together these used 12 vCPU-minutes."]}}